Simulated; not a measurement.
{"formula": "V2Co3Si", "space_group": "P6_3/mmc", "property": "magnetic moments under pressure", "method": {"name": "r²SCAN, from cells of slightly less and more volume with the shape and atoms relaxed, at 0 K", "program": "dft", "known_error": "In our tests of r²SCAN on three strongly magnetic metals, the net moment's fall with pressure was within 12% of the measured one in two of them, but three times too small in YFe₂, and in 29 crystals whose d ln m/d ln V was 1 or more, another meta-GGA found no magnetic order in half, and typically differed by a factor of two in the rest."}, "notes": ["r²SCAN can give V, Cr or Mn moments that are too large, or that the real metal lacks, and may then make it far too soft. In one test, on ten metals in which a third or more of the atoms were of those elements and had at least 1 μB, three bulk moduli were 24 to 43% below the measured ones, and the rest within 18%.", "The remaining notes are on the crystal's structure and ground state.", "r²SCAN puts the magnetic metals Cr, Fe and Co too low in energy beside many of their compounds, so one that has been made can seem unstable, most of all where that element is among its competing phases.", "r²SCAN can give a metal moments that are too large, or that the real one lacks, and can choose the wrong order."], "values": {"log_moment_slope_with_log_volume": 4.21, "hydrostatic_bulk_modulus_GPa": 179}, "structure": {"cell": {"a": 4.695, "c": 7.283}, "sites": [["V", "4f", "1/3", "2/3", 0.0634], ["Co", "6h", 0.8281, 0.6562, 0.25], ["Si", "2a", 0, 0, 0]], "relaxed_in": "r²SCAN", "starting_structure": "a calculated one from the Alexandria database"}, "ground_state": {"method": "r²SCAN", "program": "dft", "energy_above_hull_meV_per_atom": 71, "magnetic_order": "antiferromagnetic"}, "notes_on_the_results": {"notes": ["With 2% less and more volume (steps of 0.02 in ln V), and the shape and atoms relaxed, in the same magnetic order, the pressure changes by +3.80 and −3.38 GPa, which is a bulk modulus of 179 GPa. Each 1% of volume changes a by 0.31% and c by 0.38%.", "The integral of the spin density's size, which is 0.97 μB per atom, changes by −8.48% when squeezed and by +8.35% when stretched, so d ln m/d ln V is 4.21."]}, "run_times": {"this_property": ["r²SCAN relaxation in a fixed cell, 5 runs (12 atoms, 847 k-points, spin-polarised): from 33 s (1 step) to 73 s (4 steps) on 16 vCPUs (Intel Xeon), summing to 4.8 min."]}}